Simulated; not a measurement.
{"formula": "ZnNiAlO4", "space_group": "C2/c", "property": "Bader charges", "method": {"name": "r²SCAN+U (U = 2.4 eV on Ni), with Bader's analysis of the density", "program": "our DFT code", "known_error": "In our tests on over 100 crystals, our DFT code's and VASP's mean charges of an element differed by 0.01 e in the median, and by about 0.3 e at most, in perchlorates, where our DFT code's match a calculation with all the electrons."}, "notes": ["Sites are numbered by element in the order of the structure's list, and are given only where an element's atoms differ by 0.05 e or more.", "A Bader charge is not an oxidation state: in a salt it's usually smaller, and in an alloy it also counts how the atoms share the space.", "Our own script averages the atoms' charges, and gives any maximum of the density on a bond between two like atoms of a non-metal or metalloid to those atoms.", "The remaining notes are on the crystal's structure and ground state.", "In our tests on oxides, the gap in r²SCAN with a U missed measured ones by 0.5 eV on average, and was about as often too wide as too narrow.", "r²SCAN+U can choose the wrong magnetic order, or give one to a crystal that really has none.", "With a U, an order of the d orbitals can distort a crystal far more than it really does."], "caution": "The crystal's structure or ground state is in some doubt; see the notes after the results.", "structure": {"cell": {"a": 8.001, "b": 8.002, "c": 5.756, "beta": 133.04}, "sites": [["Zn", "4e", 0, 0.3816, 0.25], ["Ni", "4c", 0.25, 0.25, 0], ["Al", "4a", 0, 0, 0], ["O", "8f", 0.0113, 0.2339, 0.9935], ["O", "8f", 0.2181, 0.0119, 0.9595]], "relaxed_in": "r²SCAN+U (U = 2.4 eV on Ni)", "starting_structure": "a guess, made by putting other elements into a structure that a learned potential had relaxed, and scaling its cell"}, "values": {"mean_charges_e": {"Zn": 1.35, "Ni": 1.45, "Al": 2.58, "O": -1.35}, "charges_of_unlike_sites_e": {"O1": -1.28, "O2": -1.41}, "mean_basin_volumes_Å3": {"Zn": 10.3, "Al": 3.2, "Ni": 7.5, "O": 11.6}}, "ground_state": {"method": "r²SCAN+U", "program": "our DFT code", "energy_above_hull_meV_per_atom": 0, "magnetic_order": "antiferromagnetic", "kind_of_order_is_decided_in_this_method": false}, "notes_on_the_results": {"notes": ["The remaining notes are on the crystal's structure and ground state.", "The crystal's relaxation began in space group Imma with 14 atoms in the primitive cell, and didn't keep that symmetry.", "Against the structure on which the magnetic orders were first compared, the lowest one's relaxation strains the crystal by up to 3.0% and shifts atoms by up to 0.07 Å."]}, "run_times": {"this_property": ["Our DFT code, r²SCAN+U single point with Bader charges (28 atoms, 432 k-points, spin-polarised): 7.5 min on 16 vCPUs (AMD EPYC)."]}}